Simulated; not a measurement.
{"material": "amorphous Ga₀.₆Hf₀.₄O₁.₇ on AlGaAs₂", "family": "amorphous insulators on silicon, germanium and other cubic channels", "design": {"channel": "AlGaAs2", "host": "Ga", "guest": "Hf", "share": 0.4, "nitrogen": 0}, "what": "one periodic stack of amorphous Ga₀.₆Hf₀.₄O₁.₇ and AlGaAs₂(001), with two interfaces", "formula": "Al24Ga56Hf21As40O102", "method": "A stack is periodic, with two abrupt interfaces on AlGaAs₂(001), and has no native oxide, interlayer, hydrogen or fixed charge. Both of the channel's faces end in Al and Ga. The insulator has just enough extra anions to take the electrons of the faces' cut bonds. The channel is an unstrained, ordered cell of eight atoms, and not a random alloy. The insulator was melted and quenched between the faces by the learned potential PET-MAD, with every mass set to 25 u, under restraints that keep the channel whole, its back bonds free of anions, the anions apart and the film unpolarised. Then r²SCAN relaxed it for up to about eight steps at one k-point, with the channel's inner planes held, and lined up the two sides by the potentials at their atoms. The insulator's edges are medians over 6 cells of the glass alone, which PET-MAD quenched and r²SCAN relaxed. They are from PBE0 with 1/ε∞ of exact exchange, in one snapshot of PET-MAD's zero-point and 300 K vibrations. The channel's edges are HSE06's at r²SCAN's lattice, with the valence edge raised as spin–orbit coupling raises r²SCAN's. The code is our DFT code, but for the channel's lattice and spin–orbit shift and the glass's ε∞, which are VASP's.", "check_against_measurements": {"summary": "This method failed its check, against internal photoemission from one group on 12 channels and photoemission from seven groups on silicon. Between channels, a change in the insulator's conduction edge over the channel's valence edge was 0.68 eV off (root mean square), where 0.5 was allowed and predicting no change gives 0.70. A change of insulator was 0.69 eV off for electrons, against 0.64, and 0.87 for holes, against 0.92. Without silica, both were about twice as far off as predicting no change. Against internal photoemission, the conduction edges of insulators other than silica lay 0.5 eV too low on silicon, on average, and 0.5 eV too high on germanium. Barriers for holes were 0.7 eV too high on average, and Al₂O₃'s and HfO₂'s on silicon 0.9 to 2.3 eV too high. Nine of the alloy channels weren't compared, SiGe among them. The channel's gap, which the barrier for electrons subtracts, is unchecked, as are the density, the permittivity and the bonds.", "properties": {}}, "caveats": ["The potential feels no long-range field, and it sets where the ions near the interface end up, and so the interface's dipole. Melting eight pairs again in r²SCAN moved their mean barriers by up to 0.7 eV, and the standard errors leave that out.", "A stack has a gap if r²SCAN gives it over 0.3 eV at its one k-point. The others are averaged in, and the mean is unsound if they are the majority.", "By our own rule, a cell is partly crystallised if its cations' strongest Bragg peak is over half a perfect crystal's. Glassy ones have 0.15 to 0.4 of it, and some lie between.", "The hybrid's gaps of these glasses can miss those of real films by about 2 eV either way. Silica's is 9.9 eV against a measured 8.9 (Afanas'ev and Stesmans, 2000)."], "this_stack": {"electron_barrier_ev": 0.271, "hole_barrier_ev": 3.322, "r2scan_gap_at_one_k_point_ev": 1.635}, "mean_of_all_stacks": {"electron_barrier_ev": 0.3, "hole_barrier_ev": 3.294, "percent_with_a_gap": 100.0}, "partly_crystallised": false, "strongest_bragg_peak_of_the_cations": 0.273, "mean_atom_of_the_channel_faces": {"bonds_to_insulator_anions": 2.062, "bonds_to_insulator_cations": 0.125, "bonds_along_the_face": 0.0, "share_with_under_four_bonds": 0.0}, "largest_force_left_ev_angstrom": 0.055, "quench_ps": 13.8, "structure_from_learned_potential": {"lattice_angstrom": [[11.347, 0.0, 0.0], [0.0, 11.347, 0.0], [0.0, 0.0, 32.092]], "sites_fractional": [["Al", 0.0097, 0.0063, 0.4512], ["Ga", 0.2356, 0.2292, 0.441], ["Al", 0.0401, 0.5112, 0.4447], ["Ga", 0.2296, 0.7332, 0.4324], ["Al", 0.5381, 0.0294, 0.4539], ["Ga", 0.7472, 0.2199, 0.4422], ["Al", 0.5149, 0.5177, 0.4359], ["Ga", 0.7362, 0.7221, 0.4416], ["As", 0.1328, 0.3743, 0.3968], ["As", 0.383, 0.1162, 0.4022], ["As", 0.1175, 0.8839, 0.3978], ["As", 0.3804, 0.6327, 0.3926], ["As", 0.6356, 0.3728, 0.3992], ["As", 0.8838, 0.1141, 0.3986], ["As", 0.6281, 0.8789, 0.4036], ["As", 0.8851, 0.6156, 0.401], ["Al", 0.9997, 0.2501, 0.3543], ["Ga", 0.254, 0.0016, 0.3549], ["Al", 0.9974, 0.7508, 0.3547], ["Ga", 0.2547, 0.5017, 0.3521], ["Al", 0.5004, 0.2501, 0.3563], ["Ga", 0.7499, 0.997, 0.355], ["Al", 0.507, 0.7614, 0.3536], ["Ga", 0.7542, 0.4986, 0.3546], ["As", 0.1246, 0.125, 0.3094], ["As", 0.3754, 0.375, 0.3094], ["As", 0.1246, 0.625, 0.3094], ["As", 0.3754, 0.875, 0.3094], ["As", 0.6246, 0.125, 0.3094], ["As", 0.8754, 0.375, 0.3094], ["As", 0.6246, 0.625, 0.3094], ["As", 0.8754, 0.875, 0.3094], ["Al", 0.0, 0.0, 0.2652], ["Ga", 0.25, 0.25, 0.2652], ["Al", 0.0, 0.5, 0.2652], ["Ga", 0.25, 0.75, 0.2652], ["Al", 0.5, 0.0, 0.2652], ["Ga", 0.75, 0.25, 0.2652], ["Al", 0.5, 0.5, 0.2652], ["Ga", 0.75, 0.75, 0.2652], ["As", 0.1246, 0.375, 0.221], ["As", 0.3754, 0.125, 0.221], ["As", 0.1246, 0.875, 0.221], ["As", 0.3754, 0.625, 0.221], ["As", 0.6246, 0.375, 0.221], ["As", 0.8754, 0.125, 0.221], ["As", 0.6246, 0.875, 0.221], ["As", 0.8754, 0.625, 0.221], ["Al", 0.0, 0.25, 0.1768], ["Ga", 0.25, 0.0, 0.1768], ["Al", 0.0, 0.75, 0.1768], ["Ga", 0.25, 0.5, 0.1768], ["Al", 0.5, 0.25, 0.1768], ["Ga", 0.75, 0.0, 0.1768], ["Al", 0.5, 0.75, 0.1768], ["Ga", 0.75, 0.5, 0.1768], ["As", 0.1246, 0.125, 0.1326], ["As", 0.3754, 0.375, 0.1326], ["As", 0.1246, 0.625, 0.1326], ["As", 0.3754, 0.875, 0.1326], ["As", 0.6246, 0.125, 0.1326], ["As", 0.8754, 0.375, 0.1326], ["As", 0.6246, 0.625, 0.1326], ["As", 0.8754, 0.875, 0.1326], ["Al", 0.003, 0.9985, 0.0877], ["Ga", 0.2523, 0.2462, 0.0889], ["Al", 0.9965, 0.5012, 0.087], ["Ga", 0.2474, 0.754, 0.086], ["Al", 0.5034, 0.998, 0.0839], ["Ga", 0.7488, 0.2498, 0.0882], ["Al", 0.4903, 0.5081, 0.0891], ["Ga", 0.7524, 0.7489, 0.0869], ["As", 0.1196, 0.3626, 0.0443], ["As", 0.3757, 0.1304, 0.0418], ["As", 0.1256, 0.8808, 0.0419], ["As", 0.3657, 0.6228, 0.0402], ["As", 0.6158, 0.3789, 0.0501], ["As", 0.8759, 0.1198, 0.0418], ["As", 0.6335, 0.8662, 0.0358], ["As", 0.8793, 0.6314, 0.0421], ["Al", 0.0192, 0.2197, 0.9973], ["Ga", 0.2388, 0.0213, 0.9954], ["Al", 0.0211, 0.7498, 0.9897], ["Ga", 0.2566, 0.4638, 0.9981], ["Al", 0.4887, 0.2746, 0.0006], ["Ga", 0.7984, 0.966, 0.994], ["Al", 0.5169, 0.7184, 0.9939], ["Ga", 0.7231, 0.5125, 0.0059], ["Hf", 0.9604, 0.4604, 0.9383], ["Ga", 0.5451, 0.7479, 0.68], ["O", 0.0642, 0.8289, 0.5576], ["O", 0.0482, 0.5481, 0.783], ["O", 0.148, 0.4651, 0.9519], ["O", 0.5732, 0.5794, 0.8775], ["O", 0.5161, 0.5032, 0.5405], ["Hf", 0.8152, 0.2473, 0.8205], ["Ga", 0.5635, 0.019, 0.6349], ["O", 0.9849, 0.6363, 0.5316], ["Ga", 0.0099, 0.25, 0.4978], ["Ga", 0.4124, 0.9259, 0.9172], ["O", 0.496, 0.5834, 0.702], ["O", 0.9667, 0.2675, 0.9468], ["Ga", 0.0075, 0.7975, 0.6574], ["O", 0.4899, 0.9689, 0.7788], ["Hf", 0.7969, 0.8169, 0.8358], ["Ga", 0.9737, 0.5082, 0.6516], ["O", 0.2759, 0.2781, 0.4943], ["O", 0.4355, 0.7877, 0.7229], ["O", 0.2407, 0.0268, 0.5392], ["O", 0.6978, 0.6762, 0.6719], ["Ga", 0.2517, 0.1875, 0.5418], ["O", 0.6282, 0.8067, 0.8247], ["Ga", 0.1602, 0.9393, 0.5838], ["O", 0.0396, 0.441, 0.8829], ["Ga", 0.9238, 0.4868, 0.5323], ["Ga", 0.9048, 0.8056, 0.5274], ["O", 0.2435, 0.3816, 0.8293], ["Hf", 0.3942, 0.6383, 0.7536], ["O", 0.5653, 0.4127, 0.6202], ["O", 0.9157, 0.3979, 0.8134], ["O", 0.2783, 0.489, 0.743], ["Ga", 0.4396, 0.7799, 0.586], ["Ga", 0.7935, 0.7214, 0.6227], ["O", 0.2929, 0.8144, 0.5646], ["Hf", 0.8362, 0.0513, 0.6527], ["O", 0.0831, 0.3342, 0.7443], ["O", 0.5557, 0.7567, 0.5452], ["O", 0.1582, 0.0988, 0.61], ["O", 0.9099, 0.8552, 0.9701], ["Ga", 0.174, 0.4243, 0.7821], ["O", 0.473, 0.1537, 0.6334], ["O", 0.6917, 0.4034, 0.8199], ["O", 0.9992, 0.4144, 0.4869], ["O", 0.3893, 0.3888, 0.8892], ["Ga", 0.7168, 0.5168, 0.6926], ["O", 0.5079, 0.9269, 0.5915], ["Hf", 0.3654, 0.4336, 0.5219], ["O", 0.9161, 0.3866, 0.5797], ["O", 0.7816, 0.2403, 0.8802], ["O", 0.2512, 0.5537, 0.5415], ["O", 0.8502, 0.2733, 0.7446], ["O", 0.5623, 0.5931, 0.7818], ["O", 0.4633, 0.9655, 0.4937], ["Hf", 0.5636, 0.051, 0.8231], ["Ga", 0.0927, 0.6525, 0.7397], ["O", 0.8164, 0.4557, 0.6509], ["O", 0.763, 0.057, 0.9454], ["O", 0.8592, 0.0267, 0.7199], ["Hf", 0.9656, 0.5661, 0.844], ["Hf", 0.0293, 0.2345, 0.6076], ["O", 0.6729, 0.1694, 0.7903], ["O", 0.9437, 0.7387, 0.8687], ["O", 0.7155, 0.1609, 0.6728], ["Ga", 0.3927, 0.1927, 0.6842], ["O", 0.7044, 0.9923, 0.5223], ["O", 0.2042, 0.2588, 0.8963], ["O", 0.3122, 0.8198, 0.8861], ["O", 0.7623, 0.4707, 0.528], ["O", 0.6234, 0.1495, 0.4661], ["O", 0.4056, 0.4543, 0.4647], ["O", 0.3334, 0.5825, 0.9211], ["Hf", 0.4376, 0.5113, 0.6508], ["O", 0.8411, 0.5188, 0.8912], ["O", 0.1529, 0.7462, 0.9619], ["Hf", 0.2067, 0.4037, 0.6884], ["Ga", 0.8854, 0.7586, 0.9225], ["Ga", 0.0259, 0.0085, 0.8305], ["O", 0.506, 0.149, 0.7218], ["Hf", 0.7609, 0.1344, 0.5473], ["O", 0.5959, 0.2138, 0.9693], ["O", 0.1174, 0.1206, 0.9736], ["O", 0.8635, 0.871, 0.6506], ["O", 0.4359, 0.7923, 0.9547], ["Ga", 0.3334, 0.9116, 0.5149], ["O", 0.4678, 0.6906, 0.6311], ["O", 0.3902, 0.697, 0.8153], ["O", 0.1545, 0.6171, 0.8561], ["O", 0.5694, 0.9188, 0.6802], ["O", 0.9506, 0.6355, 0.9534], ["O", 0.2671, 0.5317, 0.6511], ["O", 0.0819, 0.0329, 0.7327], ["Ga", 0.5425, 0.6768, 0.8328], ["Hf", 0.488, 0.4865, 0.9276], ["O", 0.6366, 0.3907, 0.7141], ["O", 0.4361, 0.1603, 0.8387], ["O", 0.1309, 0.8926, 0.6425], ["O", 0.9522, 0.6605, 0.6319], ["O", 0.7175, 0.6009, 0.5896], ["O", 0.7404, 0.0011, 0.8465], ["O", 0.7043, 0.026, 0.6057], ["Ga", 0.0893, 0.1601, 0.9163], ["O", 0.4031, 0.3916, 0.9775], ["Ga", 0.5091, 0.2721, 0.5968], ["O", 0.9223, 0.8937, 0.798], ["O", 0.3135, 0.0159, 0.9455], ["O", 0.8904, 0.1348, 0.5916], ["Ga", 0.7129, 0.5328, 0.7847], ["O", 0.8082, 0.6377, 0.8158], ["O", 0.6307, 0.3833, 0.9163], ["O", 0.8079, 0.4071, 0.9701], ["O", 0.0604, 0.5363, 0.7005], ["O", 0.3868, 0.3577, 0.6772], ["O", 0.992, 0.1418, 0.6637], ["O", 0.3721, 0.2875, 0.5656], ["O", 0.2237, 0.22, 0.6846], ["O", 0.6551, 0.2622, 0.5695], ["O", 0.1318, 0.6246, 0.4635], ["O", 0.5932, 0.5905, 0.9743], ["Ga", 0.6994, 0.976, 0.9018], ["Hf", 0.2302, 0.7651, 0.832], ["Hf", 0.6484, 0.6148, 0.5255], ["Ga", 0.6514, 0.8915, 0.561], ["O", 0.2231, 0.7117, 0.7659], ["O", 0.0949, 0.2426, 0.5478], ["Hf", 0.2177, 0.4641, 0.8907], ["Hf", 0.1641, 0.0549, 0.6759], ["O", 0.7784, 0.7283, 0.4976], ["O", 0.0171, 0.0529, 0.8845], ["O", 0.2545, 0.7969, 0.4858], ["Hf", 0.7426, 0.2526, 0.9411], ["Ga", 0.3319, 0.258, 0.8598], ["O", 0.6136, 0.6127, 0.4616], ["Ga", 0.9643, 0.1534, 0.7419], ["Hf", 0.6657, 0.2272, 0.7266], ["O", 0.8508, 0.2118, 0.4986], ["O", 0.9517, 0.918, 0.489], ["Hf", 0.7355, 0.4266, 0.5918], ["O", 0.0904, 0.1421, 0.4641], ["O", 0.5392, 0.9815, 0.8884], ["O", 0.1515, 0.9129, 0.821], ["Hf", 0.1578, 0.6917, 0.5261], ["O", 0.3331, 0.0197, 0.6913], ["O", 0.7966, 0.8146, 0.5736], ["O", 0.0716, 0.3786, 0.6428], ["Ga", 0.6972, 0.4661, 0.8728], ["Ga", 0.9387, 0.4182, 0.7553], ["O", 0.0108, 0.7802, 0.7165], ["Ga", 0.9598, 0.9165, 0.7431], ["O", 0.8174, 0.5267, 0.7395], ["Ga", 0.2866, 0.7323, 0.9353], ["Ga", 0.4579, 0.9609, 0.7239], ["O", 0.9582, 0.1384, 0.8016], ["O", 0.7489, 0.8188, 0.9009]]}, "structure_after_r2scan": {"lattice_angstrom": [[11.347, 0.0, 0.0], [0.0, 11.347, 0.0], [0.0, 0.0, 32.092]], "sites_fractional": [["Al", 0.0042, 0.0029, 0.4509], ["Ga", 0.2314, 0.2269, 0.4408], ["Al", 0.0335, 0.5101, 0.4449], ["Ga", 0.2247, 0.7325, 0.4329], ["Al", 0.534, 0.0307, 0.4557], ["Ga", 0.7416, 0.2206, 0.443], ["Al", 0.5073, 0.5159, 0.4359], ["Ga", 0.7301, 0.7206, 0.4423], ["As", 0.1298, 0.3731, 0.3974], ["As", 0.3812, 0.1162, 0.403], ["As", 0.1153, 0.8831, 0.3979], ["As", 0.3757, 0.6335, 0.3931], ["As", 0.6325, 0.3716, 0.4001], ["As", 0.8784, 0.1144, 0.3993], ["As", 0.625, 0.8793, 0.4049], ["As", 0.8797, 0.6154, 0.4015], ["Al", 0.9975, 0.2487, 0.3545], ["Ga", 0.253, 0.0001, 0.3548], ["Al", 0.9955, 0.7491, 0.3548], ["Ga", 0.2526, 0.5001, 0.3523], ["Al", 0.4989, 0.249, 0.3561], ["Ga", 0.7477, 0.9954, 0.355], ["Al", 0.5054, 0.7609, 0.354], ["Ga", 0.7525, 0.4971, 0.3545], ["As", 0.1246, 0.125, 0.3094], ["As", 0.3754, 0.375, 0.3094], ["As", 0.1246, 0.625, 0.3094], ["As", 0.3754, 0.875, 0.3094], ["As", 0.6246, 0.125, 0.3094], ["As", 0.8754, 0.375, 0.3094], ["As", 0.6246, 0.625, 0.3094], ["As", 0.8754, 0.875, 0.3094], ["Al", 0.0, 0.0, 0.2652], ["Ga", 0.25, 0.25, 0.2652], ["Al", 0.0, 0.5, 0.2652], ["Ga", 0.25, 0.75, 0.2652], ["Al", 0.5, 0.0, 0.2652], ["Ga", 0.75, 0.25, 0.2652], ["Al", 0.5, 0.5, 0.2652], ["Ga", 0.75, 0.75, 0.2652], ["As", 0.1246, 0.375, 0.221], ["As", 0.3754, 0.125, 0.221], ["As", 0.1246, 0.875, 0.221], ["As", 0.3754, 0.625, 0.221], ["As", 0.6246, 0.375, 0.221], ["As", 0.8754, 0.125, 0.221], ["As", 0.6246, 0.875, 0.221], ["As", 0.8754, 0.625, 0.221], ["Al", 0.0, 0.25, 0.1768], ["Ga", 0.25, 0.0, 0.1768], ["Al", 0.0, 0.75, 0.1768], ["Ga", 0.25, 0.5, 0.1768], ["Al", 0.5, 0.25, 0.1768], ["Ga", 0.75, 0.0, 0.1768], ["Al", 0.5, 0.75, 0.1768], ["Ga", 0.75, 0.5, 0.1768], ["As", 0.1246, 0.125, 0.1326], ["As", 0.3754, 0.375, 0.1326], ["As", 0.1246, 0.625, 0.1326], ["As", 0.3754, 0.875, 0.1326], ["As", 0.6246, 0.125, 0.1326], ["As", 0.8754, 0.375, 0.1326], ["As", 0.6246, 0.625, 0.1326], ["As", 0.8754, 0.875, 0.1326], ["Al", 0.0028, 0.9994, 0.0877], ["Ga", 0.2524, 0.2458, 0.0891], ["Al", 0.997, 0.5006, 0.0872], ["Ga", 0.2468, 0.7547, 0.0863], ["Al", 0.5035, 0.9981, 0.0842], ["Ga", 0.7484, 0.2504, 0.0886], ["Al", 0.4907, 0.5079, 0.0891], ["Ga", 0.752, 0.7499, 0.0872], ["As", 0.1199, 0.363, 0.0441], ["As", 0.376, 0.1304, 0.0419], ["As", 0.1265, 0.8819, 0.0418], ["As", 0.3656, 0.624, 0.0402], ["As", 0.6166, 0.3791, 0.0499], ["As", 0.875, 0.1223, 0.0417], ["As", 0.6337, 0.868, 0.0359], ["As", 0.88, 0.6318, 0.0423], ["Al", 0.0193, 0.2209, 0.9974], ["Ga", 0.2385, 0.0231, 0.9954], ["Al", 0.0201, 0.751, 0.9909], ["Ga", 0.2576, 0.4657, 0.9985], ["Al", 0.4888, 0.2747, 0.0009], ["Ga", 0.7987, 0.9684, 0.9943], ["Al", 0.5169, 0.7207, 0.9947], ["Ga", 0.7236, 0.5147, 0.0062], ["Hf", 0.9613, 0.4623, 0.939], ["Ga", 0.5379, 0.7452, 0.6814], ["O", 0.0555, 0.8271, 0.5575], ["O", 0.0437, 0.5497, 0.783], ["O", 0.1489, 0.4668, 0.9521], ["O", 0.5728, 0.5821, 0.8783], ["O", 0.5112, 0.4964, 0.5402], ["Hf", 0.8102, 0.2459, 0.8217], ["Ga", 0.5519, 0.0154, 0.6349], ["O", 0.9793, 0.6312, 0.5324], ["Ga", 0.0065, 0.2473, 0.4972], ["Ga", 0.4119, 0.9274, 0.9178], ["O", 0.4885, 0.5832, 0.7036], ["O", 0.9686, 0.2699, 0.9467], ["Ga", 0.9994, 0.794, 0.6576], ["O", 0.4868, 0.9709, 0.7794], ["Hf", 0.7944, 0.8169, 0.8366], ["Ga", 0.9682, 0.5059, 0.6516], ["O", 0.2707, 0.2732, 0.4947], ["O", 0.4309, 0.7887, 0.7245], ["O", 0.2351, 0.0233, 0.5403], ["O", 0.6912, 0.6736, 0.6729], ["Ga", 0.2444, 0.1843, 0.5424], ["O", 0.6259, 0.809, 0.8255], ["Ga", 0.1506, 0.937, 0.5838], ["O", 0.0401, 0.4446, 0.8833], ["Ga", 0.9179, 0.4822, 0.5327], ["Ga", 0.8975, 0.8029, 0.5276], ["O", 0.2435, 0.386, 0.829], ["Hf", 0.3905, 0.6395, 0.7553], ["O", 0.5574, 0.4071, 0.621], ["O", 0.9145, 0.3943, 0.8138], ["O", 0.2727, 0.4953, 0.7426], ["Ga", 0.4307, 0.7737, 0.587], ["Ga", 0.7851, 0.7172, 0.6229], ["O", 0.2848, 0.8091, 0.565], ["Hf", 0.8257, 0.0475, 0.6519], ["O", 0.0824, 0.3413, 0.7436], ["O", 0.5479, 0.7513, 0.5466], ["O", 0.146, 0.0947, 0.61], ["O", 0.9094, 0.8566, 0.9709], ["Ga", 0.1717, 0.4292, 0.7823], ["O", 0.4637, 0.1515, 0.6335], ["O", 0.6907, 0.4036, 0.821], ["O", 0.9939, 0.4117, 0.487], ["O", 0.3898, 0.3926, 0.8891], ["Ga", 0.7147, 0.5162, 0.6936], ["O", 0.4967, 0.9219, 0.5921], ["Hf", 0.3592, 0.429, 0.5214], ["O", 0.9082, 0.3814, 0.5802], ["O", 0.7793, 0.24, 0.8809], ["O", 0.2459, 0.5506, 0.5402], ["O", 0.8456, 0.2726, 0.7429], ["O", 0.5593, 0.5944, 0.7831], ["O", 0.4573, 0.9665, 0.4952], ["Hf", 0.5608, 0.0515, 0.8239], ["Ga", 0.0919, 0.6524, 0.7398], ["O", 0.8103, 0.4534, 0.6513], ["O", 0.763, 0.0596, 0.9457], ["O", 0.8479, 0.0202, 0.7199], ["Hf", 0.9644, 0.5658, 0.8445], ["Hf", 0.0177, 0.2311, 0.6075], ["O", 0.6678, 0.1715, 0.7903], ["O", 0.9427, 0.7383, 0.8689], ["O", 0.7101, 0.1609, 0.6731], ["Ga", 0.3842, 0.1903, 0.6845], ["O", 0.6999, 0.9838, 0.5228], ["O", 0.2043, 0.2629, 0.8961], ["O", 0.3097, 0.8224, 0.887], ["O", 0.756, 0.4675, 0.5291], ["O", 0.6236, 0.1479, 0.4706], ["O", 0.3987, 0.4494, 0.4642], ["O", 0.3343, 0.5854, 0.9217], ["Hf", 0.4337, 0.5059, 0.6526], ["O", 0.8411, 0.5172, 0.8915], ["O", 0.1523, 0.748, 0.9631], ["Hf", 0.1998, 0.402, 0.6882], ["Ga", 0.8876, 0.7615, 0.9231], ["Ga", 0.0228, 0.0118, 0.8301], ["O", 0.5006, 0.1461, 0.7211], ["Hf", 0.7514, 0.1311, 0.5449], ["O", 0.5952, 0.2139, 0.9693], ["O", 0.1174, 0.1221, 0.9737], ["O", 0.8556, 0.8675, 0.651], ["O", 0.4354, 0.795, 0.9555], ["Ga", 0.3278, 0.9084, 0.5158], ["O", 0.4596, 0.6869, 0.6328], ["O", 0.3874, 0.6992, 0.8167], ["O", 0.1532, 0.62, 0.856], ["O", 0.5622, 0.9167, 0.6803], ["O", 0.9511, 0.6374, 0.9535], ["O", 0.2638, 0.5207, 0.6482], ["O", 0.0721, 0.0302, 0.732], ["Ga", 0.54, 0.6791, 0.8339], ["Hf", 0.4877, 0.4887, 0.929], ["O", 0.6319, 0.3914, 0.7148], ["O", 0.4341, 0.1619, 0.8388], ["O", 0.1221, 0.8903, 0.6426], ["O", 0.943, 0.6577, 0.6322], ["O", 0.7075, 0.5963, 0.5909], ["O", 0.7391, 0.0054, 0.8464], ["O", 0.6932, 0.0202, 0.6061], ["Ga", 0.0904, 0.1642, 0.9167], ["O", 0.4034, 0.392, 0.9777], ["Ga", 0.5015, 0.2684, 0.5963], ["O", 0.9176, 0.8934, 0.7983], ["O", 0.312, 0.0183, 0.9453], ["O", 0.8784, 0.132, 0.5912], ["Ga", 0.7097, 0.5332, 0.7858], ["O", 0.8047, 0.6378, 0.8167], ["O", 0.6297, 0.3851, 0.9171], ["O", 0.8089, 0.4083, 0.9707], ["O", 0.0619, 0.5423, 0.6983], ["O", 0.3821, 0.3563, 0.682], ["O", 0.9816, 0.138, 0.664], ["O", 0.3634, 0.2847, 0.5664], ["O", 0.2154, 0.2182, 0.6816], ["O", 0.6469, 0.2572, 0.5693], ["O", 0.1246, 0.6246, 0.4634], ["O", 0.5925, 0.5931, 0.9746], ["Ga", 0.6997, 0.9801, 0.9019], ["Hf", 0.2277, 0.7683, 0.8331], ["Hf", 0.6412, 0.611, 0.5255], ["Ga", 0.6428, 0.8874, 0.5621], ["O", 0.2197, 0.7147, 0.7669], ["O", 0.0876, 0.2388, 0.5482], ["Hf", 0.2179, 0.4672, 0.8912], ["Hf", 0.1557, 0.0517, 0.6759], ["O", 0.7724, 0.7238, 0.4983], ["O", 0.016, 0.0618, 0.8834], ["O", 0.2498, 0.795, 0.4863], ["Hf", 0.7418, 0.2547, 0.9421], ["Ga", 0.3323, 0.2632, 0.8596], ["O", 0.6065, 0.6103, 0.4619], ["Ga", 0.9498, 0.1459, 0.7405], ["Hf", 0.6588, 0.2274, 0.7267], ["O", 0.8476, 0.2094, 0.4989], ["O", 0.9446, 0.914, 0.4885], ["Hf", 0.7278, 0.4229, 0.5924], ["O", 0.0863, 0.1382, 0.4641], ["O", 0.5387, 0.9827, 0.8889], ["O", 0.1475, 0.9154, 0.8213], ["Hf", 0.1514, 0.6886, 0.526], ["O", 0.3246, 0.0186, 0.6924], ["O", 0.7879, 0.8093, 0.5742], ["O", 0.0618, 0.3743, 0.6437], ["Ga", 0.6956, 0.4687, 0.8737], ["Ga", 0.9349, 0.4146, 0.7563], ["O", 0.006, 0.7782, 0.7166], ["Ga", 0.9521, 0.9122, 0.7432], ["O", 0.8148, 0.5246, 0.7405], ["Ga", 0.2862, 0.7344, 0.9367], ["Ga", 0.4527, 0.9618, 0.7246], ["O", 0.9505, 0.1369, 0.8003], ["O", 0.7516, 0.8236, 0.9012]]}, "definitions": "The barrier for holes is the channel's valence edge less the insulator's, and that for electrons is the insulator's conduction edge less the channel's. By our own rule, the glass's valence edge passes over one filled level for every 20 anions, which in oxides usually puts it 0.2 to 0.7 eV under the highest, and with nitrogen can put it further. Its conduction edge passes over up to as many empty levels that are spread over fewer than ten atoms.", "run_times": ["r²SCAN and HSE06 on the channel's crystal in our DFT code (8 atoms): 41 s on 16 vCPUs (AMD EPYC).", "melt, quench and vibrations of the glass with PET-MAD, 6 runs (108 atoms): 5,828 to 6,264 s each on 4 vCPUs (AMD EPYC).", "r²SCAN relaxation of the glass in our DFT code, 6 runs (108 atoms): 236 to 1,474 s each on 16 vCPUs (AMD EPYC, Intel Xeon).", "levels of the glass in our DFT code, once with HSE06 and twice with dielectric-dependent PBE0, 6 runs (108 atoms): 441 to 980 s each on 16 vCPUs (AMD EPYC, Intel Xeon).", "melt and quench of the insulator on the channel with PET-MAD, 10 runs (243 atoms): 698 to 1,610 s each on 16 vCPUs (AMD EPYC, Intel Xeon).", "r²SCAN relaxation of the stack in our DFT code, 10 runs (243 atoms): 259 to 1,030 s each on 16 vCPUs (AMD EPYC, Intel Xeon)."]}